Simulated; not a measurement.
{"formula": "Hf2Mo3B4", "space_group": "Pnma", "property": "electric field gradients and quadrupole couplings", "method": {"name": "r²SCAN", "program": "dft", "known_error": "In our tests on 74 crystals, 83 quadrupole couplings of various elements lay typically 10% from the measured ones, and within 25% four times in five, though small ones can be far off."}, "notes": ["The gradients are for atoms at rest. Vzz is the tensor's principal value of largest size. A coupling is the size of eQVzz/h, for the isotope's tabulated quadrupole moment Q (Stone, IAEA, INDC(NDS)-0833, 2021). A site's number counts its element's sites in the structure's order.", "Spin–orbit coupling is left out, which can move the gradients at and beside Hf. In our tests it moved some heavy elements' by next to nothing, and Bi's in Bi₂Se₃ by over half."], "caution": "Some of these results are doubtful; see the notes after them.", "structure": {"cell": {"a": 5.964, "b": 11.738, "c": 6.182}, "sites": [["Hf", "8d", 0.0277, 0.1, 0.1737], ["Mo", "4c", 0.354, 0.25, 0.9972], ["Mo", "8d", 0.1748, 0.1221, 0.6816], ["B", "4c", 0.2389, 0.25, 0.3929], ["B", "4c", 0.462, 0.25, 0.6099], ["B", "8d", 0.1375, 0.538, 0.4745]], "relaxed_in": "r²SCAN", "starting_structure": "a guess, made by putting other elements into another crystal's structure, and relaxing or resizing it with learned potentials"}, "values": {"sites": {"Hf": {"Vzz_1e21_V_per_m2": 15.1, "asymmetry": 0.32, "isotope": "177Hf", "quadrupole_coupling_size_MHz": 1232, "highest_NQR_line_MHz": 261}, "Mo1": {"Vzz_1e21_V_per_m2": -3.81, "asymmetry": 0.47, "isotope": "95Mo", "quadrupole_coupling_size_MHz": 2.03, "highest_NQR_line_MHz": 0.584}, "Mo2": {"Vzz_1e21_V_per_m2": -4.54, "asymmetry": 0.42, "isotope": "95Mo", "quadrupole_coupling_size_MHz": 2.42, "highest_NQR_line_MHz": 0.702}, "B1": {"Vzz_1e21_V_per_m2": -0.37, "asymmetry": 0.91, "Vzz_axis": "at 80° to its shortest bond (to B)", "isotope": "11B", "quadrupole_coupling_size_MHz": 0.366, "highest_NQR_line_MHz": 0.207}, "B2": {"Vzz_1e21_V_per_m2": -0.26, "asymmetry": 0.95, "Vzz_axis": "at 75° to its shortest bond (to B)", "isotope": "11B", "quadrupole_coupling_size_MHz": 0.251, "highest_NQR_line_MHz": 0.143}, "B3": {"Vzz_1e21_V_per_m2": -0.68, "asymmetry": 0.37, "Vzz_axis": "at 76° to its shortest bond (to B)", "isotope": "11B", "quadrupole_coupling_size_MHz": 0.666, "highest_NQR_line_MHz": 0.34}}}, "ground_state": {"method": "r²SCAN", "program": "dft", "energy_above_hull_meV_per_atom": 0, "magnetic_order": "none"}, "notes_on_the_results": {"notes": ["By Löwdin's projections, B1's p orbital along the axis of Vzz holds 0.94 electrons, and the two across it 0.87 each on average; B2's p orbital along the axis of Vzz holds 0.92 electrons, and the two across it 0.87 each on average; B3's p orbital along the axis of Vzz holds 0.95 electrons, and the two across it 0.86 each on average. These counts move charge from anions to cations, so they compare only between sites with like neighbours, and to about 0.03 electron. In our tests an imbalance of under 0.2 electron followed the gradient poorly.", "At Hf, Mo1 and Mo2, a coarser mesh of k-points may change the gradient by up to a quarter, or by 0.04 × 10²¹ V/m² where it is small.", "Where the asymmetry is near 1, Vzz's sign and axis say little."]}, "run_times": {"this_property": ["r²SCAN single point with electric field gradients, 2 runs (36 atoms): 31 s (144 k-points) and 70 s (216 k-points) on 16 vCPUs (Intel Xeon).", "r²SCAN single point (36 atoms, 216 k-points): 1.7 min on 16 vCPUs (Intel Xeon).", "Together these used 54 vCPU-minutes."]}}